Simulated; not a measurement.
{"material": "amorphous SiO₂/largely crystalline HfO₂ with an oxide layer of 75% Ge and 25% Zr", "family": "dipole layers between amorphous silica and largely crystalline hafnia", "design": {"dopant": "Zr", "codopant": "Ge", "share": 75}, "added_cations_1e14_per_cm2": {"Ge": 5.44, "Zr": 1.81}, "method": "Learned potentials made this structure. NEP89 quenched the two films, and PET-MAD relaxed them, and then, with every mass set to 25 u, melted the middle of the stack at 5000 K, held it at 3200 K for 4.5 ps, cooled it to 1400 K in 9 ps and then to 100 K, and relaxed it. r²SCAN at 500 eV (PAW, Γ point, dipole correction) then relaxed it for up to 12 steps, towards 0.12 eV/Å. Atoms tagged 0 stayed where the potentials put them, and those tagged 2 moved as one body. The undoped stacks' and crystalline oxides' values were calculated beforehand in the DFT code, with the same PAW files. A threshold shift is the vacuum step of a blank, which is the same stack with a layer of HfO₂, less this stack's.", "check_against_measurements": "This method missed its check: for six elements, differences between mean shifts were 0.32 V off, where 0.25 was allowed and predicting no change gives 0.44. That supports a large change's direction, and not its size. The other quantities are unchecked. No measured shift was compared for Ge. No measured shift was compared for Zr.", "limits": "There is no silicon channel, gate metal or fixed charge, and the layer was put at the interface by hand. The potentials have no explicit long-range electrostatics. PET-MAD's energies favour large dipoles more than r²SCAN's do, so it probably exaggerates differences between layers. The slab's free faces can set its gap. The melt's height is fixed by an assumed volume for each oxide, which the added thickness mostly repeats.", "note": "This is one small glass. Its step scatters from glass to glass by 0.6 to 1.2 V, depending on the layer, so only the mean of many is a prediction. A state's shares are as the DFT code divides it among the atoms, and another division would give other shares.", "zero_of_the_shifts": "The blank only adds HfO₂ to HfO₂, which should shift nothing, yet its vacuum step lies 0.26 ± 0.05 V from that of the stack with no layer, for an unknown cause. So the zero of these shifts is unsure by about that much, and those from the blank were mostly more negative than the measured ones. This layer's mean shift is negative from the blank and positive from the stack with no layer, so the calculation doesn't show which way it moves a threshold.", "threshold_shift_of_all_cells_V": {"mean": -0.076, "standard_error": 0.07, "cells": 124, "mean_from_the_stack_with_no_layer": 0.179}, "left_out_of_the_mean_because": "the gap was under 0.2 eV", "r2SCAN": {"vacuum_step_hafnia_less_silica_eV": -0.019, "slab_gap_eV": 0.039, "highest_filled_state_shares": {"O": 0.95, "Si": 0.0, "Hf": 0.05, "Ge": 0.0, "Zr": 0.0}, "lowest_empty_state_shares": {"O": 0.49, "Si": 0.0, "Hf": 0.02, "Ge": 0.47, "Zr": 0.01}, "threshold_shift_V": -1.474, "largest_force_left_eV_per_angstrom": 0.917, "dopants": {"Ge": {"effective_coordination_number": 3.7, "oxygen_bond_angstrom": 1.764, "share_of_its_oxygens_on_Si": 0.05, "share_of_its_oxygens_on_Hf": 0.63}, "Zr": {"effective_coordination_number": 4.37, "oxygen_bond_angstrom": 2.024, "share_of_its_oxygens_on_Si": 0.4, "share_of_its_oxygens_on_Hf": 0.4}}, "Si_O_Si_bridges": 45, "oxygens_on_one_Si": 6, "O_O_bonds": 0}, "structure_from_the_learned_potentials": {"cell_angstrom": [10.5, 10.5, 29.0], "elements": "O Si Si O O Si Si O O Si O O Si O O O O O Si O O O O O O O O O Si O O Si O O O Si Si O O O Si O O O Si O O Si O O Si Si Si O Si O O O O Si O O Si Si Si O Si Si O O O O Hf Hf O Hf Hf O O O Hf Hf O O O O O O O O O O Hf O O O Hf Hf Hf O O O O O O Hf O Hf O O O O O O O O O Hf Hf Hf O O O Hf O O O Hf O O Hf Hf Hf O O Hf O O Hf O O Hf O Hf Ge O Zr O Ge O O O Ge O O O O O Zr O O O Ge Ge O O Ge O", "tags": "100010111110100100110000101010101110111100001000010111000110101000100110121112112212122212122221121221112221121211222221211111121211212222111122111111111111111111111111", "positions_angstrom": [[10.369, 0.288, 9.676], [2.773, 7.508, 6.008], [5.548, 6.995, 6.812], [3.584, 1.217, 7.753], [2.291, 1.204, 9.888], [3.217, 6.475, 8.519], [10.404, 4.546, 10.401], [5.638, 6.052, 12.649], [4.424, 10.274, 9.832], [4.601, 9.556, 11.309], [8.316, 2.472, 9.178], [2.497, 7.604, 7.608], [0.832, 1.356, 10.475], [8.548, 8.969, 5.85], [0.393, 4.509, 6.587], [7.287, 8.386, 13.965], [6.854, 7.806, 7.324], [10.115, 5.268, 8.95], [3.772, 1.175, 9.332], [4.638, 7.927, 11.258], [9.142, 8.653, 8.421], [6.147, 5.694, 6.051], [2.276, 0.732, 5.621], [8.913, 0.657, 7.388], [0.55, 3.0, 10.358], [10.33, 0.14, 5.243], [0.796, 4.721, 13.563], [8.212, 4.478, 7.294], [8.682, 8.861, 13.289], [4.796, 1.503, 5.471], [9.015, 4.172, 11.172], [2.027, 4.667, 6.541], [2.748, 6.839, 10.037], [8.54, 9.656, 11.878], [4.511, 2.535, 9.812], [0.05, 9.358, 8.841], [5.282, 3.936, 9.571], [0.928, 0.696, 11.965], [6.009, 10.182, 11.835], [3.404, 10.107, 12.253], [6.69, 4.342, 6.751], [7.545, 0.778, 5.127], [4.416, 7.71, 5.856], [2.776, 3.269, 6.131], [7.435, 0.168, 11.258], [5.593, 3.934, 7.894], [2.401, 5.958, 5.573], [9.656, 5.201, 7.402], [9.346, 6.672, 6.792], [7.814, 1.729, 11.625], [8.824, 0.057, 5.855], [4.436, 6.299, 11.62], [1.373, 7.281, 10.826], [0.665, 8.188, 9.707], [1.202, 10.078, 5.948], [2.55, 5.073, 8.029], [4.798, 6.534, 8.173], [0.619, 5.843, 11.114], [4.53, 5.19, 10.331], [6.364, 1.635, 5.884], [6.611, 3.869, 10.462], [6.475, 1.238, 7.466], [7.954, 3.046, 10.676], [3.366, 1.736, 6.238], [7.773, 1.135, 8.45], [0.888, 9.844, 7.539], [1.823, 9.904, 12.618], [8.456, 7.984, 7.116], [6.737, 3.186, 5.639], [1.548, 8.368, 12.023], [7.402, 0.093, 9.63], [1.851, 8.677, 5.355], [4.629, 3.535, 19.237], [4.66, 2.12, 23.447], [6.287, 10.02, 16.347], [7.714, 1.824, 20.067], [1.392, 8.19, 19.788], [2.909, 0.971, 23.871], [6.05, 2.575, 15.294], [3.512, 3.561, 17.085], [2.907, 10.037, 22.344], [6.412, 10.035, 22.342], [8.647, 9.258, 18.007], [4.66, 3.372, 21.865], [4.289, 8.619, 18.077], [6.412, 8.663, 23.812], [9.91, 8.662, 23.823], [8.171, 8.624, 21.86], [1.442, 1.554, 18.621], [2.908, 6.224, 23.872], [8.976, 2.29, 15.054], [4.66, 0.648, 22.056], [9.907, 4.782, 22.348], [8.159, 5.9, 22.052], [6.411, 0.97, 23.87], [4.255, 1.65, 19.065], [10.154, 0.379, 18.569], [4.659, 7.37, 23.444], [6.709, 5.644, 17.516], [1.152, 8.624, 21.86], [8.162, 3.374, 21.863], [9.808, 9.812, 20.268], [5.448, 5.384, 15.781], [3.088, 7.149, 20.105], [1.159, 0.651, 22.055], [2.906, 4.783, 22.35], [4.658, 5.897, 22.057], [0.982, 3.212, 19.762], [5.929, 3.663, 17.522], [6.411, 3.412, 23.818], [2.767, 9.833, 20.267], [8.162, 0.651, 22.052], [1.405, 10.109, 14.129], [8.031, 6.534, 18.751], [1.158, 3.373, 21.868], [2.905, 8.663, 23.812], [6.41, 6.222, 23.871], [8.162, 2.118, 23.446], [6.41, 4.784, 22.347], [6.189, 6.733, 14.424], [4.661, 8.622, 21.86], [6.223, 7.859, 19.979], [1.22, 6.804, 18.113], [7.71, 2.73, 16.477], [6.909, 10.484, 20.198], [9.785, 1.949, 19.965], [10.091, 4.663, 20.111], [8.161, 7.37, 23.443], [2.122, 5.463, 15.673], [9.905, 3.41, 23.822], [7.969, 9.13, 16.143], [3.012, 0.223, 18.486], [1.156, 7.371, 23.445], [5.077, 5.785, 18.77], [9.906, 6.218, 23.873], [9.91, 10.032, 22.346], [9.909, 0.967, 23.873], [1.157, 5.899, 22.057], [8.157, 8.393, 19.765], [8.12, 1.576, 18.076], [2.817, 4.099, 20.084], [9.91, 5.806, 18.443], [2.909, 3.413, 23.823], [1.159, 2.117, 23.45], [1.392, 7.36, 16.379], [6.455, 3.398, 20.066], [0.092, 1.064, 14.924], [7.88, 5.518, 14.293], [2.49, 4.978, 13.89], [10.016, 7.323, 19.876], [3.715, 3.802, 14.308], [0.765, 4.144, 17.872], [4.651, 7.425, 19.415], [3.07, 5.993, 12.538], [3.508, 10.465, 16.537], [8.412, 4.508, 17.204], [9.653, 7.575, 13.176], [9.12, 9.873, 14.488], [9.729, 5.902, 14.25], [10.143, 0.308, 16.582], [10.112, 6.629, 16.114], [7.13, 7.318, 16.362], [4.691, 9.22, 16.366], [4.833, 3.701, 15.803], [4.691, 8.012, 15.129], [1.313, 2.561, 15.54], [1.853, 3.851, 16.53], [1.2, 9.508, 18.294]]}, "structure_after_r2SCAN": {"cell_angstrom": [10.5, 10.5, 29.0], "elements": "O Si Si O O Si Si O O Si O O Si O O O O O Si O O O O O O O O O Si O O Si O O O Si Si O O O Si O O O Si O O Si O O Si Si Si O Si O O O O Si O O Si Si Si O Si Si O O O O Hf Hf O Hf Hf O O O Hf Hf O O O O O O O O O O Hf O O O Hf Hf Hf O O O O O O Hf O Hf O O O O O O O O O Hf Hf Hf O O O Hf O O O Hf O O Hf Hf Hf O O Hf O O Hf O O Hf O Hf Ge O Zr O Ge O O O Ge O O O O O Zr O O O Ge Ge O O Ge O", "tags": "100010111110100100110000101010101110111100001000010111000110101000100110121112112212122212122221121221112221121211222221211111121211212222111122111111111111111111111111", "positions_angstrom": [[10.454, 0.267, 9.701], [2.773, 7.508, 6.008], [5.548, 6.995, 6.812], [3.584, 1.217, 7.753], [2.429, 1.172, 9.978], [3.217, 6.475, 8.519], [10.486, 4.436, 10.311], [5.9, 5.887, 12.458], [4.501, 10.153, 9.717], [4.721, 9.41, 11.176], [8.369, 2.456, 9.184], [2.497, 7.604, 7.608], [0.951, 1.265, 10.525], [8.548, 8.969, 5.85], [0.393, 4.509, 6.587], [7.609, 8.094, 13.783], [6.854, 7.806, 7.324], [10.115, 5.268, 8.95], [3.87, 1.096, 9.313], [4.768, 7.78, 11.136], [9.142, 8.653, 8.421], [6.147, 5.694, 6.051], [2.276, 0.732, 5.621], [8.913, 0.657, 7.388], [0.628, 2.91, 10.331], [10.33, 0.14, 5.243], [1.165, 4.222, 13.294], [8.212, 4.478, 7.294], [8.873, 8.612, 12.927], [4.796, 1.503, 5.471], [9.134, 4.116, 11.194], [2.027, 4.667, 6.541], [2.728, 6.781, 10.025], [8.606, 9.705, 11.759], [4.71, 2.399, 9.809], [0.05, 9.358, 8.841], [5.352, 3.868, 9.55], [1.063, 0.531, 12.011], [6.065, 10.075, 11.782], [3.526, 9.95, 12.101], [6.69, 4.342, 6.751], [7.545, 0.778, 5.127], [4.416, 7.71, 5.856], [2.776, 3.269, 6.131], [7.45, 0.172, 11.234], [5.593, 3.934, 7.894], [2.401, 5.958, 5.573], [9.656, 5.201, 7.402], [9.346, 6.672, 6.792], [7.767, 1.741, 11.615], [8.824, 0.057, 5.855], [4.624, 6.172, 11.562], [1.367, 7.242, 10.79], [0.672, 8.185, 9.713], [1.202, 10.078, 5.948], [2.55, 5.073, 8.029], [4.798, 6.534, 8.173], [0.675, 5.729, 11.118], [4.535, 5.085, 10.279], [6.364, 1.635, 5.884], [6.712, 3.935, 10.403], [6.475, 1.238, 7.466], [7.993, 3.037, 10.672], [3.366, 1.736, 6.238], [7.773, 1.135, 8.45], [0.888, 9.844, 7.539], [2.018, 9.723, 12.593], [8.456, 7.984, 7.116], [6.737, 3.186, 5.639], [1.658, 8.198, 12.056], [7.395, 0.102, 9.611], [1.851, 8.677, 5.355], [5.172, 2.934, 19.064], [5.189, 1.224, 23.259], [6.919, 9.515, 16.207], [8.234, 1.161, 19.864], [1.763, 7.538, 19.57], [3.438, 0.075, 23.683], [6.354, 2.044, 15.042], [3.925, 3.091, 16.814], [3.436, 9.141, 22.155], [6.941, 9.14, 22.154], [9.283, 8.465, 17.791], [5.188, 2.477, 21.677], [4.801, 8.13, 17.864], [6.941, 7.767, 23.624], [10.439, 7.766, 23.635], [8.7, 7.729, 21.672], [1.974, 0.844, 18.363], [3.436, 5.328, 23.684], [9.193, 1.809, 14.768], [5.189, -0.248, 21.868], [10.436, 3.886, 22.16], [8.688, 5.004, 21.864], [6.94, 0.075, 23.682], [4.816, 1.05, 18.846], [10.716, -0.423, 18.318], [5.188, 6.474, 23.256], [7.148, 5.137, 17.263], [1.68, 7.728, 21.672], [8.691, 2.479, 21.675], [10.496, 8.954, 20.022], [5.891, 4.89, 15.482], [3.449, 6.477, 19.632], [1.688, -0.245, 21.866], [3.435, 3.888, 22.162], [5.187, 5.002, 21.869], [1.533, 2.393, 19.606], [6.353, 3.178, 17.281], [6.94, 2.516, 23.63], [3.218, 9.1, 20.036], [8.691, -0.245, 21.863], [1.802, 9.858, 14.135], [8.405, 5.826, 18.668], [1.687, 2.477, 21.68], [3.434, 7.767, 23.623], [6.938, 5.326, 23.682], [8.691, 1.222, 23.257], [6.938, 3.888, 22.159], [6.61, 6.369, 14.25], [5.19, 7.727, 21.672], [6.661, 7.374, 19.659], [1.189, 6.222, 17.656], [7.999, 2.17, 16.307], [7.608, 9.731, 19.915], [10.281, 1.11, 19.662], [10.517, 3.723, 20.007], [8.69, 6.474, 23.255], [2.465, 5.051, 15.468], [10.434, 2.514, 23.633], [8.605, 8.636, 15.906], [3.603, -0.42, 18.307], [1.685, 6.475, 23.256], [5.534, 5.25, 18.513], [10.435, 5.323, 23.684], [10.439, 9.136, 22.157], [10.438, 0.071, 23.684], [1.686, 5.003, 21.868], [8.643, 7.712, 19.569], [8.352, 1.1, 17.894], [3.321, 3.356, 19.897], [10.188, 4.917, 18.51], [3.438, 2.517, 23.635], [1.688, 1.221, 23.262], [1.471, 6.526, 15.994], [6.984, 2.849, 19.908], [0.304, 0.668, 14.751], [8.328, 5.219, 13.883], [2.825, 4.548, 13.643], [10.495, 6.447, 19.791], [4.039, 3.39, 14.052], [1.256, 3.521, 17.79], [5.085, 6.864, 19.178], [3.318, 5.834, 12.543], [4.112, 10.056, 16.355], [8.856, 3.953, 16.988], [9.614, 7.313, 12.286], [9.64, 9.362, 14.147], [10.029, 5.558, 13.187], [10.224, -0.219, 16.382], [10.659, 6.64, 14.924], [7.685, 6.791, 16.12], [5.29, 8.809, 16.207], [5.207, 3.238, 15.508], [5.13, 7.58, 15.004], [1.564, 2.164, 15.339], [2.254, 3.301, 16.388], [1.769, 8.794, 17.924]]}, "run_times": ["melt and quench of 2 cells with the learned potential PET-MAD, 64 runs (168 atoms): 2,061 to 5,232 s each on 4 vCPUs (AMD EPYC, Intel Xeon).", "r²SCAN relaxation, 128 runs (168 atoms): 105 to 713 s each on 16 vCPUs (AMD EPYC, Intel Xeon).", "HSE06 single point, 3 runs (168 atoms): 410 to 518 s each on 16 vCPUs (AMD EPYC)."]}